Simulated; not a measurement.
{"formula": "SrRh2Si2", "space_group": "I4/mmm", "property": "electric field gradients and quadrupole couplings", "method": {"name": "r²SCAN", "program": "dft", "known_error": "In our tests on 74 crystals, 83 quadrupole couplings of various elements lay typically 10% from the measured ones, and within 25% four times in five, though small ones can be far off."}, "notes": ["The gradients are for atoms at rest. Vzz is the tensor's principal value of largest size. A coupling is the size of eQVzz/h, for the isotope's tabulated quadrupole moment Q (Stone, IAEA, INDC(NDS)-0833, 2021)."], "caution": "Some of these results are doubtful; see the notes after them.", "structure": {"cell": {"a": 4.117, "c": 10.608}, "sites": [["Sr", "2a", 0, 0, 0], ["Rh", "4d", 0, 0.5, 0.25], ["Si", "4e", 0, 0, 0.3632]], "relaxed_in": "r²SCAN", "starting_structure": "a calculated one, made by putting other elements into a structure from the Materials Project or the Crystallography Open Database and relaxing it with the learned potential PET-OMat"}, "values": {"sites": {"Sr": {"Vzz_1e21_V_per_m2": -5.11, "asymmetry": 0.0, "Vzz_axis": "along c", "isotope": "87Sr", "quadrupole_coupling_size_MHz": 37.7, "highest_NQR_line_MHz": 6.28}, "Rh": {"Vzz_1e21_V_per_m2": -0.72, "asymmetry": 0.0}, "Si": {"Vzz_1e21_V_per_m2": 2.18, "asymmetry": 0.0}}}, "ground_state": {"method": "r²SCAN", "program": "dft", "energy_above_hull_meV_per_atom": 0, "magnetic_order": "none"}, "notes_on_the_results": {"notes": ["At Rh and Si, a coarser mesh of k-points may change the gradient by up to a quarter, or by 0.04 × 10²¹ V/m² where it is small.", "The remaining notes are on the crystal's structure and ground state.", "Learned potentials relaxed some other structures of this formula and put them higher, and DFT didn't calculate them, so one may still be lower."]}, "run_times": {"this_property": ["r²SCAN single point with electric field gradients, 2 runs (5 atoms): 12 s (2,048 k-points) and 19 s (4,608 k-points) on 4 vCPUs (AMD EPYC)."]}}